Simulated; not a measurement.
{"formula": "BP", "space_group": "F-43m", "property": "phonon-limited carrier mobility", "of": {"carriers": "electrons"}, "method": {"name": "Iterated Boltzmann equation with all phonons and electron–phonon matrix elements in PBEsol at the structure given, dipoles and quadrupoles included, on bands that our own script fitted to HSE06's, without spin–orbit coupling", "program": "ABINIT 10.8.3, and our DFT code for HSE06's bands", "known_error": "It leaves out defects, dopants and two-phonon scattering, and in our tests on ten mobilities it gave 0.7 to 3.2 times the measured value, and typically 1.7 times."}, "notes": ["The remaining notes are on the crystal's structure and ground state.", "The gap in r²SCAN is typically 20 to 30% too narrow, by our tests."], "caution": "Some of these results are doubtful; see the notes after them.", "structure": {"cell": {"a": 4.537}, "sites": [["B", "4a", 0, 0, 0], ["P", "4c", 0.25, 0.25, 0.25]], "relaxed_in": "r²SCAN", "starting_structure": "a measured one from the Crystallography Open Database"}, "values": {"drift_mobility_300K_cm2_per_V_s": 2000, "weighted_mobility_300K_cm2_per_V_s": 3000, "diffusion_coefficient_300K_cm2_per_s": 52, "momentum_relaxation_time_300K_fs": 360, "acoustic_branches_share_of_resistance_to_nearest_5_percent": 85, "conductivity_mass_300K_in_electron_masses": 0.32, "density_of_states_mass_of_all_valleys_300K_in_electron_masses": 1.3, "effective_density_of_states_300K_1e19_per_cm3": 3.7, "modelled_seebeck_coefficient_at_1e18_per_cm3_300K_microvolt_per_K": -460, "modelled_highest_power_factor_300K_microwatt_per_cm_K2": 240, "electronic_permittivity": 8.3, "static_permittivity": 8.4}, "ground_state": {"method": "r²SCAN", "program": "our DFT code", "energy_above_hull_meV_per_atom": 0, "magnetic_order": "none"}, "notes_on_the_results": {"notes": ["The power factor isn't converged with the carriers' mesh of wavevectors.", "The electrons lie in six valleys near k = (0.83, 0, 0) in the cell's reciprocal vectors. The valleys' places and number are PBEsol's.", "The permittivities are PBEsol's, with its gap widened by 0.83 eV, as much as HSE06 widens it between PBEsol's edges. The atoms' motion adds next to nothing to the permittivity, so the optical phonons set up almost no electric field.", "The Seebeck coefficient and the power factor are from a model with these carriers alone, in which the conductivity is a power of the energy, fitted to the Boltzmann equation's solution. The power factor is the highest within the doping that the model covers, at about 3 × 10¹⁹ per cm³. The model leaves out scattering by dopants, screening by their carriers, and phonon drag. In our tests on 19 samples of seven crystals, within the doping that it covers, it gave 0.3 to 1.4 times the measured Seebeck coefficients, and typically 0.8 times. It gave 1.2 to 6 times four measured power factors. With a third as many wavevectors the power factor is 62% higher, so it isn't converged and is probably too high.", "With PBEsol's own bands (conductivity mass 0.34 mₑ) and electronic permittivity (9.3), the mobility would be about the same. With a third as many wavevectors for the carriers, the mobility is 8% higher, so a finer mesh would probably lower it further."]}, "run_times": {"this_property": ["ABINIT, PBEsol search for band valleys with its ground state (2 atoms): 27 s on 32 vCPUs (Intel Xeon).", "ABINIT, PBEsol DFPT electron–phonon coupling with its ground state and iterative Boltzmann mobilities (2 atoms, 5×5×5 q-mesh, k-meshes up to 60×60×60 near the band edge): 5.3 min on 32 vCPUs (Intel Xeon)."]}}